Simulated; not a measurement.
{"formula": "Zn2TeSe", "space_group": "R3m", "property": "point defect", "of": {"defect": "Se on Zn's site", "site": ["Zn", "3a", 0, 0, 0]}, "method": {"name": "HSE06 supercell at one k-point, with the atoms held where r²SCAN+rVV10 left them after a search in PBEsol, and corrected for its size", "program": "VASP 6.6.1, with our DFT code for the band gap and the permittivities, and pydefect 0.10.1 for the correction", "known_error": "This sort of defect wasn't checked systematically, but donors' levels deeper than 0.1 eV were 0.3 eV from measured ones on average, and anion vacancies' 0.5 eV."}, "notes": ["Charges from +4 to −2 were calculated, in a supercell of 48 atoms whose images lie 11.0 Å apart. There, at one mean-value k-point, away from Γ, VASP relaxed 30 defect structures with PBEsol, and then, with r²SCAN+rVV10, the best at each charge that the defect held. A relaxation stops, often at its first step in the second functional, once it is predicted to gain under 4 meV more in the first or 8 meV in the second, and that gain is counted. One that runs out of steps may have up to 50 meV left. The size correction (after Kumagai and Oba) uses a static permittivity of 10.0 to 10.2 by axis. Of two sites it is on the one that is lowest at a charge of +4, by 0.80 eV in PBEsol. Its other charges were started only there, and on another site its levels may differ.", "The remaining notes are on the crystal's structure and ground state.", "Without spin–orbit coupling, a narrow gap in r²SCAN+rVV10 of a compound of Sb, Te, Hg or Tl can be too wide as well as too narrow.", "With spin–orbit coupling a gap in r²SCAN+rVV10 is usually too narrow, so it needn't be nearer the real one than the gap without."], "caution": "Some of these results are doubtful; see the notes after them.", "structure": {"cell": {"a": 4.151, "c": 20.311}, "sites": [["Zn", "3a", 0, 0, 0], ["Zn", "3a", 0, 0, 0.4894], ["Te", "3a", 0, 0, 0.6189], ["Se", "3a", 0, 0, 0.1201]], "relaxed_in": "r²SCAN+rVV10", "starting_structure": "a calculated one from the Materials Project"}, "values": {"host_band_gap_eV": 1.55, "stable_charges": [2, 1, 0, -2], "transition_levels": [{"charges": "+2/+1", "above_valence_band_eV": 0.04, "below_conduction_band_eV": 1.51}, {"charges": "+1/0", "above_valence_band_eV": 0.29, "below_conduction_band_eV": 1.26}, {"charges": "0/-2", "above_valence_band_eV": 1.11, "below_conduction_band_eV": 0.44}]}, "ground_state": {"method": "r²SCAN+rVV10", "program": "our DFT code", "energy_above_hull_meV_per_atom": 31, "magnetic_order": "none"}, "notes_on_the_results": {"notes": ["VASP then ran HSE06 on five of the defect's structures and on the perfect cell, with the atoms held. Those are the states that were stable in r²SCAN or might become so, and the hybrid hasn't tested any other charge. The valence-band top is the perfect cell's highest level, moved by r²SCAN's step from its k-point to the true top, and the gap of 1.5 eV is HSE06's by our DFT code. These values leave out spin–orbit coupling, which narrows the ground state's gap by 0.26 eV.", "As the Fermi level rises through the gap, the defect's charge goes from +2 to +1, then 0, then −2. (+2/+1) lies 0.04 eV above the valence-band top and 1.51 eV below the conduction-band bottom. (+1/0) lies 0.29 eV above the valence-band top and 1.26 eV below the conduction-band bottom. (0/−2) lies 1.11 eV above the valence-band top and 0.44 eV below the conduction-band bottom. It takes more than one electron at once (negative U), and there the charge −1 lies 0.44 eV higher.", "Counting from the valence-band top, the study from r²SCAN+rVV10's energies, in the same gap, has (+2/+1) at 0.06 eV; (+1/0) at 0.27 eV; (0/−2) at 1.02 eV.", "At a charge of +2, it has 3 Te at 2.71 Å and 1 Se at 2.80 Å, where Zn had 1 Se at 2.44 Å and 3 Te at 2.59 Å. At a charge of +1, with one unpaired electron and 82% of the atoms' spin on two Se and three Te, it has 3 Te at 2.66 to 2.68 Å and 1 Se at 3.21 Å, where Zn had 1 Se at 2.44 Å and 3 Te at 2.59 Å, and lies 0.6 Å off the site. At a charge of 0, it has 3 Te at 2.68 to 2.72 Å, where Zn had 1 Se at 2.44 Å and 3 Te at 2.59 Å (of which 1 Se is now 3.42 Å away), and lies 1.0 Å off the site. At a charge of −2, it has 1 Se at 2.41 Å and 2 Zn at 2.46 Å, where Zn had 1 Se at 2.44 Å and 3 Te at 2.59 Å (of which 3 Te are now 3.22 to 3.77 Å away), and lies 2.0 Å off the site, and one Se atom has moved 1.5 Å away from the defect's site, and one Se and one Te have formed a bond of 2.98 Å.", "That near the valence-band top, and at so high a charge, (+2/+1) may not lie in the gap at all, given the error of the correction for the cell's size.", "At a charge of −2 it has moved so far that it is really an interstitial beside a vacancy. Only the nearest neighbours are listed, so longer bonds may be left out.", "The remaining notes are on the crystal's structure and ground state.", "Another structure of this formula, one from Alexandria in space group I-42d, lies 17 meV per atom below the crystal."]}, "run_times": {"this_property": ["Our DFT code, r²SCAN single point, 2 runs (4 atoms): 4 s (108 k-points) and 7 s (392 k-points) on 4 vCPUs.", "Our DFT code, r²SCAN single point with band energies, 3 runs (4 atoms): from 5 s (108 k-points, bands at 68 k-points) to 9 s (108 k-points, bands at 3 k-points) on 4 vCPUs, summing to 19 s.", "Our DFT code, HSE06 single point (4 atoms, 196 k-points): 26 s on 16 vCPUs (Intel Xeon).", "Our DFT code, r²SCAN DFPT Γ-point phonons, permittivity and Born charges with their ground state (4 atoms, 256 k-points, 864-point k-mesh for the density and further k-points of its own for the field's response): 2.5 min on 4 vCPUs (Intel Xeon Platinum 8488C).", "pydefect, finite-size charge corrections, 32 runs: 2 to 4 s each on 4 vCPUs, summing to 74 s.", "Its runs, timed or not, include those on the perfect crystal, and the semilocal search for the defect's structures."]}}